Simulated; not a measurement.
{"formula": "FeInF6", "space_group": "R-3", "property": "electronic permittivity and Born charges", "method": {"name": "HSE06 perturbation theory, with the ions held, on the structure from r²SCAN+U (U = 2.5 eV on Fe), in its magnetic order and averaged over that order's domains", "program": "dft", "known_error": "In our tests of HSE06 on 15 magnetic insulators, beside four in which it gave no value or didn't finish, the electronic permittivity was typically 6% from the measured one, and no crystal's mean error was much over 10%, except in two compounds of Eu, whose values were 20 and 51% too high."}, "notes": ["The indices and the reflectance, at normal incidence, hold well below the gap and above the vibrations, and the polarisability is by Clausius and Mossotti's relation. A single permittivity is a mean over directions, and the single index and the reflectance follow from the mean electronic permittivity. The principal indices are listed lowest first, and the birefringence is their spread.", "Tensors have x along a and y in the plane of a and b, and a Born tensor is that of the atom at its site's listed position, with a row for each direction of the field.", "The structure's stability wasn't tested in HSE06.", "The remaining notes are on the crystal's structure and ground state.", "In our tests on five chlorides and bromides, the gap in r²SCAN with a U was up to 1.5 eV too narrow. We have tested no fluoride, whose gap may be several eV too narrow.", "r²SCAN+U can choose the wrong magnetic order, or give one to a crystal that really has none."], "values": {"electronic_permittivity": 2.33, "refractive_index": 1.53, "principal_refractive_indices": [1.519, 1.519, 1.539], "birefringence": 0.019, "reflectance_below_the_gap": 0.043, "electronic_polarisability_Å3_per_formula_unit": 7.97, "electronic_permittivity_tensor": [[2.31, 0, 0], [0, 2.31, 0], [0, 0, 2.37]], "born_charges_e": [{"site": "Fe", "mean": 3.56, "tensor": [[3.5, 0.36, 0], [-0.36, 3.5, 0], [0, 0, 3.67]]}, {"site": "In", "mean": 3.48, "tensor": [[3.41, -0.36, 0], [0.36, 3.41, 0], [0, 0, 3.61]]}, {"site": "F", "mean": -1.17, "tensor": [[-1.29, -0.38, 0.56], [-0.38, -1.02, 0.39], [0.55, 0.39, -1.21]]}]}, "structure": {"cell": {"a": 5.188, "c": 14.01}, "sites": [["Fe", "3a", 0, 0, 0], ["In", "3b", 0, 0, 0.5], ["F", "18f", 0.0138, 0.3813, 0.747]], "relaxed_in": "r²SCAN+U (U = 2.5 eV on Fe)", "starting_structure": "a calculated one, made by putting other elements into a structure from the Materials Project or the Crystallography Open Database and relaxing it with the learned potential PET-OMat"}, "ground_state": {"method": "r²SCAN+U", "program": "dft", "energy_above_hull_meV_per_atom": 7, "magnetic_order": "antiferromagnetic"}, "run_times": {"this_property": ["HSE06 single point (16 atoms, 12 k-points, spin-polarised): 14 s on 16 vCPUs (AMD EPYC).", "HSE06 DFPT permittivity and Born charges with their ground state (16 atoms, 12 k-points, further k-points of its own for the field's response, spin-polarised): 2.6 min on 16 vCPUs (AMD EPYC).", "Together these used 45 vCPU-minutes."]}}